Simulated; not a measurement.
{"formula": "Fe6CoPd12", "space_group": "R-3", "property": "electric field gradients and quadrupole couplings", "method": {"name": "r²SCAN", "program": "our DFT code", "known_error": "In our tests on 74 crystals, none a known magnet or with a U, 83 quadrupole couplings lay typically 10% from the measured ones, but small ones can be far off, and in four salts with nearly degenerate d orbitals Fe's Mössbauer splittings were mostly 1.6 to 3 times too large."}, "notes": ["The gradients are for atoms at rest. Vzz is the tensor's principal value of largest size. A coupling is the size of eQVzz/h, for the isotope's tabulated quadrupole moment Q (Stone, IAEA, INDC(NDS)-0833, 2021). A site's number counts its element's sites in the structure's order.", "The gradients are those of the magnetic state, whose order, uneven filling of the orbitals or slight distortion can give a site a gradient or an asymmetry that the structure's symmetry forbids. Where it makes a site's atoms differ, the largest is given. An NQR line leaves out the hyperfine field of that order, which would split it.", "The remaining notes are on the crystal's structure and ground state.", "r²SCAN puts the magnetic metals Cr, Fe and Co too low in energy beside many of their compounds, so one that has been made can seem unstable, most of all where that element is among its competing phases.", "r²SCAN can give a metal moments that are too large, or that the real one lacks, and can choose the wrong order."], "caution": "Some of these results are doubtful; see the notes after them.", "structure": {"cell": {"a": 11.828, "c": 6.626}, "sites": [["Fe", "18f", 0.0296, 0.2775, 0.3365], ["Co", "3a", 0, 0, 0], ["Pd", "18f", 0.0094, 0.1397, 0.6648], ["Pd", "18f", 0.0674, 0.5585, 0.6717]], "relaxed_in": "r²SCAN", "starting_structure": "a calculated one from the Alexandria database"}, "values": {"sites": {"Fe": {"Vzz_1e21_V_per_m2": -1.73, "asymmetry": 0.86}, "Co": {"Vzz_1e21_V_per_m2": 0.44, "asymmetry": 0.0, "Vzz_axis": "along c", "isotope": "59Co", "quadrupole_coupling_size_MHz": 4.47, "highest_NQR_line_MHz": 0.957}, "Pd1": {"Vzz_1e21_V_per_m2": -3.24, "asymmetry": 0.97, "isotope": "105Pd", "quadrupole_coupling_size_MHz": 51.6, "highest_NQR_line_MHz": 13.7}, "Pd2": {"Vzz_1e21_V_per_m2": 2.73, "asymmetry": 0.28, "isotope": "105Pd", "quadrupole_coupling_size_MHz": 43.5, "highest_NQR_line_MHz": 12.9}}}, "ground_state": {"method": "r²SCAN", "program": "our DFT code", "energy_above_hull_meV_per_atom": 62, "magnetic_order": "ferromagnetic"}, "notes_on_the_results": {"notes": ["By Löwdin's projections, Co's d orbitals hold 7.57 electrons, and dxy + dx²−y² − (dxz + dyz)/2 − dz² is −0.01, with z along the axis of Vzz. These counts move charge from anions to cations, so they compare only between sites with like neighbours, and to about 0.03 electron. A positive imbalance makes Vzz more positive, but uneven p orbitals, which aren't counted, often outweigh it.", "The gradient at Pd1 and Pd2 is what is left of large parts that cancel. In our repeats of gradients over 0.3 × 10²¹ V/m² that passed our other checks, our DFT code's and VASP's sizes differed by over a quarter at 3 of 36 sites of Pd and 12 of 55 of Pt.", "At Fe, Pd1 and Pd2, a coarser mesh of k-points may change the gradient by up to a quarter, or by 0.04 × 10²¹ V/m² where it is small.", "Where the asymmetry is near 1, Vzz's sign and axis say little."]}, "run_times": {"this_property": ["Our DFT code, r²SCAN single point with electric field gradients, 2 runs (19 atoms, spin-polarised): 2.4 min (392 k-points) and 8.5 min (864 k-points) on 16 vCPUs (Intel Xeon).", "Our DFT code, r²SCAN single point (19 atoms, 392 k-points, spin-polarised): 3.9 min on 16 vCPUs (Intel Xeon).", "Together these used 3.9 vCPU-hours."]}}